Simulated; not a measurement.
{"formula": "Mn3Cr3W2O16", "space_group": "P1", "property": "band gap and magnetic moments under pressure", "method": {"name": "r²SCAN+U (U = 1.7 eV on Mn, 1 eV on Cr and 3 eV on W), from cells of slightly less and more volume with the shape and atoms relaxed, at 0 K", "program": "dft", "known_error": "In our tests of r²SCAN on nine mostly stiff crystals without moments, the gap's dE/d ln V was on average 1.0 eV from the measured one and its dE/dP 7 meV per GPa, though a soft crystal's error per GPa can be many times that, and those tests say nothing of a magnet's slopes."}, "notes": ["The slopes leave out spin–orbit coupling, which can change them.", "The remaining notes are on the crystal's structure and ground state.", "In our tests on oxides, the gap in r²SCAN with a U missed measured ones by 0.5 eV on average, and was about as often too wide as too narrow.", "r²SCAN+U can choose the wrong magnetic order, or give one to a crystal that really has none."], "caution": "Some of these results are doubtful; see the notes after them.", "values": {"gap_slope_with_pressure_meV_per_GPa": 6.8, "gap_slope_with_log_volume_eV": -0.86, "least_direct_gap_slope_with_log_volume_eV": -1.08, "log_moment_slope_with_log_volume": 0.32, "hydrostatic_bulk_modulus_GPa": 126}, "structure": {"cell": {"a": 5.834, "b": 5.835, "c": 9.056, "alpha": 89.97, "beta": 91.02, "gamma": 119.3}, "sites": [["Mn", "1a", 0, 0, 0], ["Mn", "1a", 0.1641, 0.328, 0.5003], ["Mn", "1a", 0.6606, 0.8308, 0.4928], ["Cr", "1a", 0.4874, 0.9975, -0.0012], ["Cr", "1a", 0.6552, 0.3315, 0.4991], ["Cr", "1a", 0.9924, 0.5002, 0.9955], ["W", "1a", 0.1593, 0.821, 0.2776], ["W", "1a", 0.4894, 0.5019, 0.78], ["O", "1a", -0.0034, 0.51, 0.383], ["O", "1a", 0.0236, 1.0067, 0.3755], ["O", "1a", 0.15, 0.835, 0.8929], ["O", "1a", 0.1718, 0.3289, 0.885], ["O", "1a", 0.2983, 0.1203, 0.1232], ["O", "1a", 0.3028, 0.69, 0.1281], ["O", "1a", 0.308, 0.6072, 0.6344], ["O", "1a", 0.3414, 0.2031, 0.6205], ["O", "1a", 0.4814, -0.0065, 0.3777], ["O", "1a", 0.4793, 0.4995, 0.3961], ["O", "1a", 0.6428, 0.3299, 0.8785], ["O", "1a", 0.6497, 0.8168, 0.8812], ["O", "1a", 0.7666, 0.6348, 0.6318], ["O", "1a", 0.8337, 0.1575, 0.5906], ["O", "1a", 0.833, 0.1636, 0.0936], ["O", "1a", 0.8727, 0.6979, 0.1235]], "relaxed_in": "r²SCAN+U (U = 1.7 eV on Mn, 1 eV on Cr and 3 eV on W)", "starting_structure": "a calculated one from the Materials Project"}, "ground_state": {"method": "r²SCAN+U", "program": "dft", "energy_above_hull_meV_per_atom": 100, "band_gap_eV": 0.77, "band_gap_with_spin_orbit_eV": 0.75, "magnetic_order": "ferromagnetic", "kind_of_order_is_decided_in_this_method": false}, "notes_on_the_results": {"notes": ["With 2% less and more volume (steps of 0.02 in ln V), and the shape and atoms relaxed, in the same magnetic order, the pressure changes by +2.66 and −2.39 GPa, which is a bulk modulus of 126 GPa. Each 1% of volume changes a by 0.32%, b by 0.30% and c by 0.37%, and the angles too.", "The r²SCAN+U gap changes by +16 meV when squeezed and by −18 meV when stretched, so dE/d ln V is −0.86 eV and dE/dP is 6.8 meV per GPa.", "The least direct gap changes by +21 meV when squeezed and by −23 meV when stretched, so its dE/d ln V is −1.08 eV and its dE/dP is 8.6 meV per GPa.", "The integral of the spin density's size, which is 0.85 μB per atom, changes by −0.61% when squeezed and by +0.65% when stretched, so d ln m/d ln V is 0.32. The net moment doesn't change.", "A slope of under 1 eV in the volume is within the method's error, so even its sign is unsure.", "The remaining notes are on the crystal's structure and ground state.", "The magnetic order is undecided, since the lowest states are too close to rank with confidence.", "The gap depends on the order: in r²SCAN+U and on the same k-points, another state, with opposed spins and no net moment, has a gap that is 0.37 eV wider."]}, "run_times": {"this_property": ["r²SCAN+U relaxation in a fixed cell, 9 runs (24 atoms, 168 k-points, spin-polarised): from 1.8 min (3 steps) to 11 min (8 steps) on 16 vCPUs, summing to 58 min.", "r²SCAN+U single point with band energies, 3 runs (24 atoms, 168 k-points, bands at 97 k-points, spin-polarised): 96 s to 2.9 min each on 16 vCPUs (Intel Xeon), summing to 7.0 min.", "Together these used 17 vCPU-hours."]}}